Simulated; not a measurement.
{"formula": "Sr2O(CN2)", "space_group": "R-3m", "property": "point defect", "of": {"defect": "interstitial H"}, "method": {"name": "HSE06 supercell at one k-point, with the atoms held where r²SCAN left them after a search in PBEsol, and corrected for its size", "program": "VASP 6.6.1, with our DFT code for the band gap and the permittivities, and pydefect 0.10.1 for the correction", "known_error": "Hydrogen's levels were 0.09 eV from measured ones on average in eight semiconductors, though in wide gaps it came out deep where a shallow state is also seen."}, "notes": ["Charges from +1 to −1 were calculated, in a supercell of 48 atoms whose images lie 9.9 Å apart. There, at one mean-value k-point, away from Γ, VASP relaxed eleven defect structures with PBEsol, and then, with r²SCAN, the best at each charge that the defect held. A relaxation stops, often at its first step in the second functional, once it is predicted to gain under 4 meV more in the first or 8 meV in the second, and that gain is counted. One that runs out of steps may have up to 50 meV left. The size correction (after Kumagai and Oba) uses a static permittivity of 10.6 to 11.8 by axis.", "Only its likeliest places were calculated, so a lower one may have been missed. Only the nearest neighbours are listed, so longer bonds may be left out.", "The remaining notes are on the crystal's structure and ground state.", "The gap in r²SCAN is typically 20 to 30% too narrow, by our tests."], "caution": "Some of these results are doubtful; see the notes after them.", "structure": {"cell": {"a": 3.806, "c": 24.217}, "sites": [["Sr", "6c", 0, 0, 0.2268], ["C", "3a", 0, 0, 0], ["O", "3b", 0, 0, 0.5], ["N", "6c", 0, 0, 0.0507]], "relaxed_in": "r²SCAN", "starting_structure": "a calculated one, made by putting other elements into a structure from the Materials Project or the Crystallography Open Database and relaxing it with the learned potential PET-OMat"}, "values": {"host_band_gap_eV": 4.91, "stable_charges": [1, -1], "transition_levels": [{"charges": "+1/-1", "above_valence_band_eV": 3.01, "below_conduction_band_eV": 1.91}]}, "ground_state": {"method": "r²SCAN", "program": "our DFT code", "energy_above_hull_meV_per_atom": 27, "magnetic_order": "none"}, "notes_on_the_results": {"notes": ["VASP then ran HSE06 on four of the defect's structures and on the perfect cell, with the atoms held. Those are the states that were stable in r²SCAN or might become so, and the hybrid hasn't tested any other charge. The valence-band top is the perfect cell's highest level, moved by r²SCAN's step from its k-point to the true top, and the gap of 4.9 eV is HSE06's by our DFT code.", "As the Fermi level rises through the gap, the defect's charge goes from +1 to −1. (+1/−1) lies 3.01 eV above the valence-band top and 1.91 eV below the conduction-band bottom. It takes more than one electron at once (negative U), and there the charge 0 lies 0.97 eV higher.", "Counting from the valence-band top, the study from r²SCAN's energies, in the same gap, has (+1/−1) at 2.89 eV.", "At a charge of +1, it has 1 O at 0.97 Å. At a charge of −1, it has 4 Sr at 2.14 to 2.25 Å, 1 N at 2.40 Å and 3 O at 2.57 Å.", "In r²SCAN the lowest state at a charge of −1 came from the proton's own structure, and lies 0.29 eV below the best from the other starting structures.", "HSE06 often makes so wide a gap too narrow, by a few tenths of an eV or, in the widest, by over 2 eV, so levels may lie further from one edge or both than is given, and one just inside the true gap may be missed."]}, "run_times": {"this_property": ["Our DFT code, r²SCAN single point (6 atoms, 100 k-points): 4 s on 4 vCPUs (AMD EPYC).", "Our DFT code, HSE06 single point with band energies (6 atoms, 50 k-points, bands at 2 k-points): 16 s on 16 vCPUs (AMD EPYC).", "Our DFT code, r²SCAN single point with band energies (6 atoms, 256 k-points, bands at 4 k-points): 6 s on 4 vCPUs (AMD EPYC).", "Our DFT code, r²SCAN DFPT Γ-point phonons, permittivity and Born charges with their ground state (6 atoms, 100 k-points, further k-points of its own for the field's response): 22 s on 4 vCPUs (AMD EPYC).", "pydefect, finite-size charge corrections, 16 runs: 2 to 3 s each on 4 vCPUs, summing to 37 s.", "Its runs, timed or not, include those on the perfect crystal, and the semilocal search for the defect's structures."]}}